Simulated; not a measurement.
{"formula": "La4Ga2O9", "space_group": "P2_1/c", "property": "lattice thermal conductivity", "of": {"temperature_K": 600}, "method": {"name": "the phonons' Boltzmann equation with three-phonon, four-phonon and isotope scattering, and wave-like tunnelling between branches, on forces from r²SCAN", "program": "The DFT code, phono3py 4.13 and FourPhonon 1.3, with our own scripts for the force constants", "known_error": "In our tests near 300 K, some in PBEsol, crystals that were too anharmonic for this method or had imaginary modes came out at 0.3 to 4 times the measured value."}, "notes": ["An element's sites are numbered in the order in which the structure lists them.", "Wavevectors q are in the reciprocal axes of the conventional cell.", "The remaining notes are on the crystal's structure and ground state.", "The gap in r²SCAN is typically 20 to 30% too narrow, by our tests."], "caution": "Some of these results are doubtful; see the notes after them.", "values": {"conductivity_W_per_m_K": null}, "structure": {"cell": {"a": 7.985, "b": 11.212, "c": 11.615, "beta": 109.49}, "sites": [["La", "4e", 0.0222, 0.0982, 0.2867], ["La", "4e", 0.1665, 0.6233, 0.5734], ["La", "4e", 0.336, 0.1242, 0.915], ["La", "4e", 0.4745, 0.5847, 0.1915], ["Ga", "4e", 0.1537, 0.1894, 0.6185], ["Ga", "4e", 0.2787, 0.6922, 0.8704], ["O", "4e", 0.0707, 0.0094, 0.8992], ["O", "4e", 0.0659, 0.7479, 0.883], ["O", "4e", 0.1369, 0.2281, 0.4626], ["O", "4e", 0.2039, 0.037, 0.6776], ["O", "4e", 0.2675, 0.7194, 0.2333], ["O", "4e", 0.2769, 0.5365, 0.8237], ["O", "4e", 0.285, 0.2182, 0.2487], ["O", "4e", 0.4246, 0.0017, 0.105], ["O", "4e", 0.4234, 0.7329, 0.0222]], "relaxed_in": "r²SCAN", "starting_structure": "a measured one from the Crystallography Open Database"}, "ground_state": {"method": "r²SCAN", "program": "dft", "energy_above_hull_meV_per_atom": 0, "magnetic_order": "none"}, "notes_on_the_results": {"notes": ["The conductivity isn't settled, since at 600 K the calculated widths of its phonons are on average 8.9% of their frequencies, and we trust this perturbation theory only up to 8%. The fitted force constants give no imaginary phonon.", "The solution itself came to 1.14 W/(m K), as a mean over directions. That and the figures below may be far off, and count as no values. In our tests, crystals that were too anharmonic mostly came out at 0.4 to 0.9 times their measured conductivities, but CuI at 4 times. The force constants were fitted to the forces in 70 randomly displaced supercells, with Born charges found by perturbation theory with r²SCAN.", "By direction, the solution came to 1.23 W/(m K) along a, 1.03 along b and 1.15 along c.", "The heat capacity is 2.39 MJ/(m³ K). In displacements as large as classical thermal motion's, the cubic forces are 23% of the harmonic ones. The strongest bonds set that figure, which says little of a loosely held atom. Over all the modes, most of which carry little heat, the phonons' widths are on average 8.9% of their frequencies. Four-phonon collisions make 23% of the scattering of those that carry the heat.", "Half of the heat is carried by phonons below 37 cm⁻¹, and nine tenths below 134, in a spectrum that reaches 771 and whose widest gap runs from 497 to 574. Half is carried by free paths of over 11 nm, in modes that hold 0.29% of the heat capacity. Half is carried by phonons that are faster than 2.6 km/s, and half by those that live longer than 4.3 ps. These medians follow whichever modes still carry the heat, so more scattering can raise them.", "By frequency, in steps of 50 cm⁻¹ from zero, the shares of the heat are 69, 18, 4, 3, 1 and 1%, with 5% above 300. By branch, counted from the lowest at each wavevector, the first 6 carry 35, 31, 10, 3, 3 and 0%, and the other 174 together 17%.", "These are the 8 modes with the largest shares of the heat on this mesh of 45 wavevectors, each with its number of equivalent wavevectors, its frequency, speed and lifetime, and their joint share: branch 1 at q = (0, 0, 1/3), ×2, 28 cm⁻¹, 2.6 km/s, 20 ps, 10.2%; branch 1 at q = (1/5, 0, 0), ×2, 25 cm⁻¹, 2.8 km/s, 21 ps, 9.8%; branch 2 at q = (0, 0, 1/3), ×2, 29 cm⁻¹, 2.8 km/s, 12 ps, 7.0%; branch 2 at q = (1/5, 0, 0), ×2, 27 cm⁻¹, 3.0 km/s, 8.9 ps, 4.7%; branch 2 at q = (0, 1/3, 0), ×2, 30 cm⁻¹, 2.9 km/s, 7.1 ps, 4.5%; branch 2 at q = (1/5, 0, −1/3), ×2, 33 cm⁻¹, 2.9 km/s, 6.7 ps, 3.9%; branch 2 at q = (0, 1/3, 1/3), ×4, 39 cm⁻¹, 2.4 km/s, 5.6 ps, 3.8%; branch 3 at q = (1/5, 0, 0), ×2, 50 cm⁻¹, 5.1 km/s, 2.3 ps, 3.5%. The modes nearest Γ also stand for the longer waves that the mesh misses, so their shares, and those of the lowest frequencies, depend on the mesh. The four-phonon rates are sampled at random, so the lifetime and share of a mode that is scattered mostly that way can be far off.", "It would be 17% higher without four-phonon scattering, the same with one isotope of each element, and the same by relaxation times, which treat every collision as resisting the flow. Tunnelling between modes gives 55% of it, or 0.63 W/(m K), which is left out of the shares of the heat above. Our own correction for the longest sound waves, which phono3py's mesh samples poorly, gives 13% of the conductivity. In grains of 100 nm, whose walls scatter every phonon, it is 1.04 W/(m K), or 91% as much. Of the heat in those grains, tunnelling aside, half is carried below 39 cm⁻¹ and nine tenths below 167, and the lowest three branches carry 71%. With the bulk crystal's tunnelling, the conductivity within such a grain is 1.12 W/(m K) along a, 0.98 along b and 1.03 along c. Tunnelling isn't calculated again for the mean values without four-phonon scattering, with one isotope of each element and in grains, but is held at 0.63 W/(m K).", "By the fitted force constants, the lowest optical mode at Γ is 65 cm⁻¹, with 61% of its kinetic energy on La (31% on La1 and 23% on La4), 25% on Ga (13% on Ga1 and 12% on Ga2) and 14% on O; and the lowest mode of the waves that double the cell, at q = (0, 0, 1/2), is 41 cm⁻¹, moving the atoms mostly along a, with 73% of its kinetic energy on La (20% on La2 and 18% on La3), 14% on O and 13% on Ga.", "At 600 K its phonons are strongly damped. Heat then also shifts their frequencies, which is left out, and can change the value by a third or more.", "A separate calculation of its harmonic spectrum, by frozen waves, found no imaginary mode at its own wavevectors."]}, "run_times": {"this_property": ["Drawing of randomly displaced supercells: 12 s on 4 vCPUs (AMD EPYC).", "r²SCAN single point, 74 runs: from 19 s (180 atoms, 1 k-point) to 4.7 min (300 atoms, 4 k-points) on 16 vCPUs (AMD EPYC), summing to 96 min.", "r²SCAN DFPT permittivity and Born charges with their ground state (60 atoms, 12 k-points, further k-points of its own for the field's response): 3.0 min on 16 vCPUs (Intel Xeon).", "phono3py and FourPhonon, phonon Boltzmann transport with three-phonon scattering and randomly sampled four-phonon processes, after a fit of force constants to given forces (60 atoms, 45 three-phonon q-points): 24 min on 32 vCPUs (AMD EPYC).", "Together these used 39 vCPU-hours."]}}